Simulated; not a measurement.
{"formula": "TiTaMnCo", "space_group": "F-43m", "property": "plasma frequency and Fermi velocity", "method": {"name": "r²SCAN", "program": "The DFT code and BoltzTraP2 26.3.1", "known_error": "In our tests on 28 metals, its plasma frequencies missed the measured ones by 13% in the median and were mostly too high, most of all in the magnets Fe and FeSn, at 1.7 and 2.6 times the measured."}, "notes": ["BoltzTraP2 interpolated the bands from 2024 irreducible k-points. The sums over the Fermi surface are at 300 K, without spin–orbit coupling. The plasma frequency is Drude's, unscreened. All electrons are taken to have one mean free path λ, which isn't calculated. Correlations that make electrons heavier are left out.", "These are the figures of the magnetic order that is given, and can change much with that order.", "The remaining notes are on the crystal's structure and ground state.", "r²SCAN puts the magnetic metals Cr, Fe and Co too low in energy beside many of their compounds, so one that has been made can seem unstable, most of all where that element is among its competing phases.", "r²SCAN can give a metal moments that are too large, or that the real one lacks, and can choose the wrong order."], "values": {"plasma_frequency_eV": 3.72, "rms_fermi_velocity_1e5_m_per_s": 3.76, "resistivity_times_mean_free_path_1e-16_ohm_m2": 14.0, "spin_polarisation_of_current_percent": 42}, "structure": {"cell": {"a": 6.026}, "sites": [["Ti", "4a", 0, 0, 0], ["Ta", "4b", 0.5, 0.5, 0.5], ["Mn", "4c", 0.25, 0.25, 0.25], ["Co", "4d", 0.75, 0.75, 0.75]], "relaxed_in": "r²SCAN", "starting_structure": "a calculated one from the Alexandria database"}, "ground_state": {"method": "r²SCAN", "program": "dft", "energy_above_hull_meV_per_atom": 54, "magnetic_order": "ferromagnetic"}, "notes_on_the_results": {"notes": ["The mean plasma frequency is 3.14 eV for the majority spin and 2.01 eV for the minority spin, which add in squares. In these sums the two spins have 0.42 and 0.10 states per eV and atom, with root-mean-square velocities of 3.52 and 4.65 × 10⁵ m/s. With one relaxation time, the current's spin polarisation is 42%, in favour of the majority spin."]}, "run_times": {"this_property": ["r²SCAN single point with band energies, 7 runs (4 atoms, 16×16×16 k-mesh, spin-polarised): from 24 s (bands at 56 k-points) to 51 s (bands at 320 k-points) on 4 vCPUs (Intel Xeon), summing to 4.6 min.", "r²SCAN single point with band energies, 3 runs (4 atoms, 16×16×16 k-mesh, spin-polarised): from 21 s (bands at 1,012 k-points) to 24 s (bands at 816 k-points) on 16 vCPUs (Intel Xeon), summing to 66 s.", "BoltzTraP2, band interpolation and Boltzmann transport, 5 runs (4 atoms): from 8 s (6 bands, 56 irreducible k-points) to 57 s (7 bands, 2,024 irreducible k-points) on 4 vCPUs (Intel Xeon), summing to 99 s.", "Together these used 42 vCPU-minutes."]}}